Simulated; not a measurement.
{"formula": "GaAlO3", "space_group": "C2/m", "property": "surface energy and band edges", "of": {"face": "(2 0 -1)", "termination": "half a plane of Al, with 2 O at 0.99 Å beneath it as cut"}, "method": {"name": "r²SCAN on a slab, with HSE06 for the band edges that are marked so", "program": "dft", "known_error": "In our tests on ten faces, ionisation energies were on average 0.4 eV off in HSE06 and 0.8 in r²SCAN, and up to 1.1 and 1.7 too low (MgO), and seven faces' affinities 0.3 and 0.4 eV off on average, and up to 0.9 and 1.2; the surface energy is untested."}, "notes": ["The cut leaves half of one plane on each side, and a face that ends in a whole plane can have very different values.", "The cut breaks 28.2 Al–O (1.88 to 1.93 Å) bonds per nm², for the two new faces together.", "The slab is bare and stoichiometric. A learned potential (PET-OMat) chose its cut and starting positions, from which r²SCAN relaxed it, with its middle held. A reconstruction may have been missed.", "The remaining notes are on the crystal's structure and ground state.", "The gap in r²SCAN is typically 20 to 30% too narrow, by our tests."], "caution": "Some of these results are doubtful; see the notes after them.", "structure": {"cell": {"a": 12.003, "b": 2.954, "c": 5.724, "beta": 104.26}, "sites": [["Ga", "4i", 0.0915, 0, 0.2969], ["Al", "4i", 0.3399, 0, 0.1816], ["O", "4i", 0.1651, 0, 0.6174], ["O", "4i", 0.1751, 0, 0.0611], ["O", "4i", 0.4988, 0, 0.2409]], "relaxed_in": "r²SCAN", "starting_structure": "an ordered model of a disordered alloy, made by putting other elements into a structure from the Materials Project or the Crystallography Open Database and relaxing it with the learned potential PET-OMat", "slab": {"atoms": 50, "thickness_A": 23.1, "surface_cell": {"a": 2.95, "b": 7.35, "gamma": 78.4}}}, "values": {"surface_energy_J_per_m2": 1.16, "ionisation_energy_eV": 7.67, "electron_affinity_eV": 3.68, "ionisation_energy_hse06_eV": 8.53, "electron_affinity_hse06_eV": 3.39, "gap_at_face_eV": 3.99, "tensile_surface_stress_averaged_over_directions_N_per_m": -2.3, "outer_atoms_move_out_from_slab_middle_A": {"Al": -1.21}}, "ground_state": {"method": "r²SCAN", "program": "dft", "energy_above_hull_meV_per_atom": 2, "magnetic_order": "none"}, "notes_on_the_results": {"notes": ["Relaxing forms new Al–O bonds of 1.86 Å in place of severed ones.", "It moves Al atoms by up to 1.3 Å, so the values are of a face that has rearranged, and may no longer end as it was cut.", "The surface stress isn't converged with thickness: a thinner slab gives -2.8 N/m.", "Another cut of this face gives 1.29 J/m²."]}, "run_times": {"this_property": ["The learned potential PET-OMat, first guess at the structure, which DFT may not use (10 atoms): 9 s on 4 vCPUs (Intel Xeon).", "The learned potential PET-OMat, screening and relaxations of candidate slabs, 3 runs (at most 128 atoms): from 94 s (1 face) to 5.7 min (15 faces) on 16 vCPUs (AMD EPYC), summing to 8.8 min.", "r²SCAN relaxation in a fixed cell, 8 runs (18 k-points, cell with vacuum): from 7 s (30 atoms, 5 steps) to 22 s (50 atoms, 6 steps) on 16 vCPUs (AMD EPYC), summing to 1.8 min.", "r²SCAN single point, 11 runs: from 5 s (10 atoms, 140 k-points) to 36 s (30 atoms, 28 k-points, cell with vacuum) on 4 vCPUs, summing to 3.4 min.", "r²SCAN single point, 4 runs (cell with vacuum): from 12 s (40 atoms, 28 k-points) to 15 s (50 atoms, 21 k-points) on 16 vCPUs (AMD EPYC), summing to 54 s.", "r²SCAN single point with band energies, 4 runs (cell with vacuum): from 22 s (40 atoms, 28 k-points, bands at 43 k-points) to 36 s (50 atoms, 21 k-points, bands at 44 k-points) on 16 vCPUs (AMD EPYC), summing to 1.9 min.", "r²SCAN single point with band energies, 2 runs (10 atoms, 80 k-points, bands at 1 k-point): 7 s each on 4 vCPUs (AMD EPYC).", "HSE06 single point with band energies (10 atoms, 80 k-points, bands at 2 k-points): 11 s on 16 vCPUs (AMD EPYC).", "HSE06 single point, 4 runs (30 atoms, cell with vacuum): from 87 s (15 k-points) to 1.9 min (10 k-points) on 16 vCPUs (AMD EPYC), summing to 6.4 min.", "Together these used 5.6 vCPU-hours.", "These runs were for 4 cuts of its faces together."]}}